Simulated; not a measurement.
{"formula": "CuPdTe3", "space_group": "P2_1/m", "property": "relaxed structure and formation energy", "method": {"name": "r²SCAN+rVV10", "program": "dft"}, "notes": ["A learned potential took the relaxation's first steps, and DFT finished it. No distortion of lower symmetry was looked for, except any that an order of spins or orbitals brings, so the crystal may be unstable against one.", "The values with spin–orbit coupling rest on a further run, with no atom moved. All the others leave it out.", "The hull is built from a list of measured and predicted phases of these elements, in the same method. Most of those were relaxed by a learned potential and then loosely by DFT, which in a few left the potential's cell as it was.", "In our tests the cohesive energies of 22 transition metals missed by 0.4 eV per atom on average, and a compound carries its elements' errors in proportion.", "The states at the Fermi level are averaged over about 0.1 eV.", "A label such as Te1 counts that element's sites, in the structure's order.", "The formation energy is relative to fcc Cu, fcc Pd (ferromagnetic in r²SCAN+rVV10, unlike the real metal; the moments lower that metal by about 10 meV per Pd atom) and trigonal Te.", "Our list of phases has no other structure of this formula, so none was compared."], "values": {"formation_energy_eV_per_atom": -0.143, "energy_above_hull_meV_per_atom": 94, "cohesive_energy_eV_per_atom": 3.36, "band_gap_eV": 0.0, "states_at_fermi_level_per_eV_per_atom": 0.4, "unenhanced_sommerfeld_coefficient_mJ_per_K2_per_mol_of_atoms": 0.94, "density_g_per_cm3": 7.28, "volume_Å3_per_atom": 25.2, "magnetic_order": "none", "formation_energy_with_spin_orbit_eV_per_atom": -0.139, "band_gap_with_spin_orbit_eV": 0.0, "states_at_fermi_level_with_spin_orbit_per_eV_per_atom": 0.4, "dimensions_of_bonding": 3, "is_polar": false, "nearest_neighbours_Å": {"Cu–Te": 2.51, "Pd–Te": 2.67}, "neighbours": {"Cu": "4 Te (1 at 2.51, 1 at 2.53 and 2 at 2.57 Å) [CuTe₄, with angles of 93, 98, 105 and 162°]", "Pd": "6 Te at 2.67 to 2.82 Å [PdTe₆ octahedron, angles 81 to 100°]", "Te1": "3 Cu (1 at 2.53 and 2 at 2.57 Å) and 1 Pd at 2.78 Å", "Te2": "1 Cu at 2.51 Å, 2 Pd at 2.67 Å and 1 Te at 3.08 Å", "Te3": "3 Pd (2 at 2.71 and 1 at 2.82 Å) and 1 Te at 3.08 Å"}, "shortest_distances_of_other_pairs_Å": {"Cu–Cu": 3.52}, "lowest_mixture_of_other_formulas": [{"formula": "PdTe2", "space_group": "P-3m1", "share_of_atoms": 0.6, "formation_energy_eV_per_atom": -0.349, "structure_is_from": "the Materials Project"}, {"formula": "CuTe", "space_group": "Pmmn", "share_of_atoms": 0.4, "formation_energy_eV_per_atom": -0.069, "structure_is_from": "the Materials Project"}], "energy_above_that_mixture_meV_per_atom": 94}, "structure": {"cell": {"a": 5.299, "b": 4.082, "c": 11.903, "beta": 101.81}, "sites": [["Cu", "2e", 0.1538, 0.25, 0.4139], ["Pd", "2e", 0.4466, 0.25, 0.8471], ["Te", "2e", 0.1469, 0.25, 0.6261], ["Te", "2e", 0.312, 0.25, 0.2293], ["Te", "2e", 0.7843, 0.25, 0.0633]], "relaxed_in": "r²SCAN+rVV10", "before_relaxation": {"source": "a calculated one from the Alexandria database", "space_group": "P2_1/m", "cell": {"a": 5.407, "b": 4.156, "c": 11.949, "beta": 102.29}, "sites": [["Cu", "2e", 0.1583, 0.25, 0.415], ["Pd", "2e", 0.4473, 0.25, 0.8463], ["Te", "2e", 0.1366, 0.25, 0.6277], ["Te", "2e", 0.3145, 0.25, 0.2287], ["Te", "2e", 0.7771, 0.25, 0.0638]]}}, "notes_on_the_results": {"notes": ["Through its 4 Te, Cu shares edges with 2 Cu, and corners with 2 Cu (Cu–Te–Cu 105°) and 5 Pd. Through its 6 Te, Pd shares edges with 4 Pd, and corners with 5 Cu.", "No lower state came from starting with parallel or opposed spins."], "on_the_method": {"known_error": "On compounds with a large volume per atom in our tests, it missed measured formation enthalpies by 0.06 eV per atom and volumes by 1.7% on average. Its competing phases and elements may have used any of our builds. Put on one zero, their energies agreed within 0.13 meV per atom in nine of ten, but about one magnetic run in fifty ended in another state."}}, "run_times": {"relaxation_and_ground_state": ["The learned potential PET-MAD, first guess at the structure, which DFT may not use (10 atoms): 14 s on 4 vCPUs (Intel Xeon).", "r²SCAN+rVV10 single point, 4 runs (10 atoms): from 14 s (144 k-points, light settings) to 17 s (40 k-points, spin-polarised) on 4 vCPUs (AMD EPYC), summing to 62 s.", "r²SCAN+rVV10 single point, 9 runs: from 10 s (10 atoms, 140 k-points, spin-polarised, light settings) to 29 s (20 atoms, 72 k-points, spin-polarised, light settings) on 16 vCPUs, summing to 2.4 min.", "r²SCAN+rVV10 relaxation (10 atoms, 144 k-points, 10 steps): 26 s on 16 vCPUs (AMD EPYC).", "r²SCAN+rVV10 single point with band energies (10 atoms, 192 k-points, bands at 261 k-points): 20 s on 16 vCPUs (AMD EPYC).", "r²SCAN+rVV10 single point with density of states (10 atoms, 80 k-points, 640-point k-mesh for the density of states): 13 s on 16 vCPUs (AMD EPYC).", "r²SCAN+rVV10+SOC single point with density of states (10 atoms, 80 k-points, 640-point k-mesh for the density of states): 45 s on 16 vCPUs (AMD EPYC).", "Together these used 71 vCPU-minutes."]}}